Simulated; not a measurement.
{"fragment": "SiH3", "formula": "SiH3", "covered_by": "(Cp)*, 6 in the cell, or 3.6 a nm²", "abbreviations": {"Cp": "cyclopentadienyl, C5H5"}, "face": "tetragonal MoSi₂(112)", "about": "Part of a network of reactions for the thermal atomic layer deposition of MoSi2 on itself. The slab was cut from the crystal at rev-vdW-DF2's lattice (a = 3.215, c = 7.867 Å), and is 8.3 Å thick, with its lowest 57% of atoms held and Si outermost. In rev-vdW-DF2 it had the lowest surface energy of 19 endings of 9 low-index faces that aren't polar, each in its smallest cell, at chemical potentials midway between those of the film's equilibria with its two neighbouring solids. In rev-vdW-DF2's tests of this slab with Cl, CO and an adatom, a finer k-mesh than the energies' moved an energy of adsorption by up to 0.02 eV (1.8%), a wider cell (where the site was the same) by 0.03 eV (2.3%), and more held layers by 0.09 eV (7.4%), where the percentages are of those energies' mean size. Its outer atoms shift off their symmetric places, in patterns that lie within 0.02 eV a cell of one another. The film is taken to be this form of the crystal, though it may grow in another, or be amorphous.", "method": "Plane-wave PAW DFT in our DFT code. rev-vdW-DF2 made the structures and vibrations, from starts that learned potentials proposed, and r²SCAN+rVV10, optB88-vdW and RPBE are single points on those structures. optB88-vdW is close kin to rev-vdW-DF2, so their agreement shows little. RPBE has no dispersion, so it binds large fragments too weakly, to the slab and to each other. A star marks what is adsorbed. Energies are electronic, with no zero-point energy unless they say so. PET-MAD ran with D3 dispersion. The slab is Mo32Si80, with its lowest 64 atoms held, in a cell of 1.65 nm² by 27.5 Å, with a dipole correction. Its k-mesh is 2×2 shifted for structures and 2×2 shifted for energies, which are extrapolated from a Gaussian smearing of 0.2 eV. Each energy had a search for lower electronic states. rev-vdW-DF2's also tested for a magnet, and the other methods have spin only where it found one. In a bond or a structure the slab's atoms are marked (s) and the layer's (l), and z is from the slab's highest atom under the layer alone. Atoms count as bonded within 1.22 times the sum of their covalent radii plus 0.1 Å, and hollows of different stacking aren't told apart. Wavenumbers are with the slab held still, so by the reduced mass the stretch of a bond to one of its atoms is too low, by up to about half where that atom is much the lighter. The layer is held still too, so the stretch of a heavy atom's bond to one of its light atoms can be several times too low. The layer's copies are spectators, and whatever the equation names is added to them. Every structure has that same count, which stay whole on the slab but are arranged anew, and its energy is taken against the layer alone, as its own search arranged it, which needn't be the lowest way. What is added can squeeze the spectators into the rest of a small cell, which can cost more than on a wide face at this coverage. Only a metal atom that is added, bare or in a complex, may bond to spectators, and not if one of its ligands is their like. Any other bond to one counts as another species, and so as another step. Whether such a layer would form, or last at a process's temperature, isn't tested here.", "the_layer_alone_in_rev-vdW-DF2": {"copies_by_their_bonds": {"C to 1 Si": 6}}, "known_errors": ["Against 9 binding energies of H, O and small molecules on Ru, Rh and Ir, derived from measurements, the mean absolute error was 0.33 eV (29% of the mean size) in rev-vdW-DF2, 0.49 (43%) in r²SCAN+rVV10, 0.33 (29%) in optB88-vdW and 0.29 (25%) in RPBE. In rev-vdW-DF2, all of them were too strong. RPBE's error is mostly that of NH₃ and two alkanes, which it binds too weakly or not at all. In rev-vdW-DF2, 7 differences between them of over 0.2 eV (0.61 on average) were 25% off, and 100% had the right sign. So rev-vdW-DF2 missed our pass mark (0.2 eV and 25%, with differences under 50% off and 85% right in sign). Trends between faces are barely tested. No measured case had a halogen, a precursor or a large ligand, or was on Mo or a compound.", "That check is of clean faces. Among spectators only two values were checked, water's binding among O on Ru and CO's barrier to burning among O on Rh (with 0.44 of a layer, against the measured 0.5), and the mean absolute error was 0.18 eV (20% of the mean size) in rev-vdW-DF2, 0.33 (37%) in r²SCAN+rVV10, 0.18 (21%) in optB88-vdW and 0.27 (30%) in RPBE. These are too few for a pass.", "A lower arrangement may exist. A fragment that is no step's reactant has seldom had such a start.", "Of 161 random states and tops on covered faces, a search twice as long from another seed found one lower by over 0.1 eV for 29 (18%), by 1.12 eV at most, and only a higher one for 25. It found one for 1 of the 2 that had none.", "In 14 random cases with no spin in the narrower cells, VASP's r²SCAN+rVV10 gave the saddles' heights over their two ends within 0.008 eV of this program's on average (1.0% of their mean size), and 0.04 eV at worst."], "search": "The learned potential PET-MAD relaxed 72 starts, and then 48 changes to the lowest. Some were set aside, as it bonded to a spectator (26 starts); it broke up (6 starts); two spectators came within bonding distance (2 starts). Another learned potential relaxed the lowest again. DFT relaxed 4 of the proposed structures.", "reaction": "SiH4(g) → SiH3* + 0.5 H2(g)", "its_energy_eV": {"covered": {"rev-vdW-DF2": -0.23, "r²SCAN+rVV10": -0.4, "optB88-vdW": -0.16, "RPBE": 0.48, "range": "0.88 eV, 277% of their mean size (0.24 eV without RPBE)", "signs": "differ, but only by RPBE's"}, "clean": {"rev-vdW-DF2": -0.78, "r²SCAN+rVV10": -0.85, "optB88-vdW": -0.8, "RPBE": -0.51}}, "rise_from_the_clean_face_eV": {"rev-vdW-DF2": 0.55, "r²SCAN+rVV10": 0.45, "optB88-vdW": 0.65, "RPBE": 0.99, "range": "0.54 eV, 82% of their mean size (0.20 eV without RPBE)", "signs": "agree"}, "in_rev-vdW-DF2": {"bonded": "Si to 1 Mo and 1 Si; H to 1 Si", "bonded_on_the_clean_face": "Si to 1 Si", "bonds_to_the_slab_Å": {"Si1–Si(s)": [2.46], "Si1–Mo(s)": [2.5], "H3–Si(s)": [1.67]}, "own_bonds_Å": {"Si1–H2": 1.5, "Si1–H3": 1.74, "Si1–H4": 1.49}, "bader_charge_e": -0.35, "bader_charges_e": {"Si1": 1.6, "H2": -0.63, "H3": -0.69, "H4": -0.63}, "work_function_eV": {"the_layer_alone": 4.54, "with_it": 4.51}, "wavenumbers_cm-1": "132 205 305 414 497 546 752 903 1087 1452 2099 2184", "to_the_nearest_spectators_Å": ["H4–H(l) 1.96", "H3–H(l) 2.59", "H2–H(l) 2.62"], "structure_Å": "Si1 0.00 0.00 1.19; H2 0.25 -0.95 2.32; H3 1.53 0.80 1.43; H4 -0.68 1.19 1.77; Mo(s) 0.01 -0.65 -1.22; Si(s) 1.86 0.79 -0.21; H(l) -1.86 2.75 1.94; H(l) 2.68 3.04 2.03; H(l) -0.10 -3.24 3.54"}, "notes": ["Some of the clean face's values are from a cell of another width."], "run_times": ["a search for a fragment's layers with the learned potential PET-MAD (212 atoms): 7,600 s on 16 vCPUs (AMD EPYC).", "anneals by molecular dynamics, and relaxations with a learned potential, and not DFT (172 atoms): 122 s on one shared H100.", "relaxations with a learned potential, and not DFT, 2 runs (172 to 176 atoms): 3 to 4 s each on one shared H100.", "rev-vdW-DF2 relaxation of a slab in our DFT code, 9 runs (172 to 176 atoms): 305 to 617 s each on 16 vCPUs (AMD EPYC, Intel Xeon).", "rev-vdW-DF2 single point on a slab in our DFT code, with a search for lower electronic states, 3 runs (172 to 176 atoms): 104 to 424 s each on 16 vCPUs (AMD EPYC, Intel Xeon).", "a search for a fragment's poses with the learned potential PET-MAD (116 atoms): 239 s on 16 vCPUs (AMD EPYC).", "a search for a fragment's poses among spectators with the learned potential PET-MAD (176 atoms): 1,077 s on 16 vCPUs (Intel Xeon).", "r²SCAN+rVV10 single point on a slab in our DFT code, with a search for lower electronic states, 2 runs (172 to 176 atoms): 180 to 201 s each on 16 vCPUs (AMD EPYC, Intel Xeon).", "optB88-vdW single point on a slab in our DFT code, with a search for lower electronic states, 2 runs (172 to 176 atoms): 65 to 124 s each on 16 vCPUs (AMD EPYC, Intel Xeon).", "RPBE single point on a slab in our DFT code, with a search for lower electronic states, 2 runs (172 to 176 atoms): 49 to 59 s each on 16 vCPUs (AMD EPYC, Intel Xeon).", "rev-vdW-DF2 force constants of an adsorbate by finite differences in our DFT code (176 atoms): 2,923 s on 16 vCPUs (Intel Xeon)."]}